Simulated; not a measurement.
{"formula": "AgPt2Se3", "space_group": "P-3m1", "property": "infrared spectrum", "method": {"name": "r²SCAN, from the harmonic vibrations at Γ and the Born charges", "program": "dft", "known_error": "In our tests of r²SCAN on 200 measured infrared and Raman lines of 41 crystals, half of the frequencies were within 1.6% and nine in ten within 7%, soft ones worst, but no intensity was compared with a measurement."}, "notes": ["By symmetry, the optical modes are 3A1g + 4Eg, seen in Raman spectra alone; 5A2u + 7Eu, seen in infrared spectra alone; and 2A1u + A2g, seen in neither.", "Only a few kinds of bond are examined in naming a mode's motion, so it may also stretch others.", "The lines are at their harmonic, transverse frequencies. Stability away from Γ wasn't calculated. Intensities are areas, averaged over directions and for a mole of the formula as it's written. A relative one has the largest as 100, and is null where symmetry forbids the line. Brackets give the direction of the field that is absorbed. Only the main shares of the kinetic energy are given.", "The values leave out spin–orbit coupling.", "The remaining notes are on the crystal's structure and ground state.", "r²SCAN puts Cu's and Ag's filled d levels too high, so such a compound's gap is typically 0.6 to 1.1 eV too narrow, and can close."], "caution": "Some of these results are doubtful; see the notes after them.", "values": {"infrared_active_lines": 12, "strongest_line_cm-1": null}, "structure": {"cell": {"a": 7.42, "c": 5.248}, "sites": [["Ag", "2d", "1/3", "2/3", 0.3497], ["Pt", "1a", 0, 0, 0], ["Pt", "3e", 0.5, 0, 0], ["Se", "6i", 0.1729, 0.8271, 0.7605]], "relaxed_in": "r²SCAN", "starting_structure": "a calculated one, made by putting other elements into a structure from the Materials Project or the Crystallography Open Database and relaxing it with the learned potential PET-OMat"}, "ground_state": {"method": "r²SCAN", "program": "dft", "energy_above_hull_meV_per_atom": 0, "magnetic_order": "none"}, "notes_on_the_results": {"notes": ["In r²SCAN the gap is only 0.29 eV, under the 0.3 eV that we ask of an infrared spectrum. So the spectrum's numbers are only as calculated, and none but the number of lines counts as a value.", "The Born charges, as means over directions and each element's atoms, are 1.89 for Ag, 0.64 for Pt and −1.05 for Se. A line's dipole needn't follow from the mean Born charges, since their principal values run from −1.95 to 3.97 for Pt and from −2.80 to 0.10 for Se."]}, "run_times": {"this_property": ["r²SCAN DFPT Γ-point phonons, permittivity and Born charges with their ground state (12 atoms, 175 k-points, 7×7×7 k-mesh for the density and further k-points of its own for the field's response): 2.6 min on 16 vCPUs (AMD EPYC)."]}}